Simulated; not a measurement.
{"formula": "EuCu4As2", "space_group": "R-3m", "property": "band gap", "method": {"name": "HSE06, without phonons or spin–orbit coupling", "program": "dft", "known_error": "In our tests HSE06 closed several narrow gaps, of up to 0.3 eV, and an optical one of 0.75 eV. A zero can also be false where the real crystal has a lower symmetry."}, "notes": ["The run keeps the crystal's symmetry, so it could miss a gap that needs orbitals or charges to order.", "The remaining notes are on the crystal's structure and ground state.", "r²SCAN puts Eu's filled 4f levels too high, which narrows the gap of a compound of divalent Eu or closes it, and its volume can be 5% too small. It also binds trivalent Eu too weakly, by about 0.6 eV for each Eu atom beyond its usual error, in our test against measurement.", "A non-collinear magnetic order, of which none was calculated, may be lower.", "r²SCAN can choose the wrong magnetic order in a metal."], "structure": {"cell": {"a": 4.131, "c": 23.011}, "sites": [["Eu", "3a", 0, 0, 0], ["Cu", "6c", 0, 0, 0.1459], ["Cu", "6c", 0, 0, 0.4402], ["As", "6c", 0, 0, 0.2513]], "relaxed_in": "r²SCAN", "starting_structure": "a measured one from the Crystallography Open Database"}, "values": {"band_gap_eV": 0.0}, "ground_state": {"method": "r²SCAN", "program": "dft", "energy_above_hull_meV_per_atom": 24, "band_gap_eV": 0.0, "magnetic_order": "ferromagnetic"}, "notes_on_the_results": {"notes": ["Neither spin has a gap at the Fermi level in HSE06."]}, "run_times": {"this_property": ["HSE06 single point with band energies, 2 runs (7 atoms, 196 k-points, bands at 5 k-points, spin-polarised): 4.2 to 4.8 min each on 16 vCPUs (AMD EPYC).", "PBEsol+U single point, 2 runs (7 atoms, 25 k-points, spin-polarised): 4 to 6 s each on 4 vCPUs (AMD EPYC).", "PBEsol+U search for the lowest filling of the orbitals (7 atoms, 25 k-points, spin-polarised, light settings): 7 s on 4 vCPUs (AMD EPYC).", "Together these used 2.4 vCPU-hours."]}}